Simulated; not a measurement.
{"formula": "HfPoSe4", "space_group": "P2/m", "property": "refractive index and optical absorption", "method": {"name": "r²SCAN with spin–orbit coupling, by independent particles, with the shift that would give HSE06's gap without the coupling, and without excitons, local fields or phonons", "program": "dft", "known_error": "In our tests it missed 15 measured gaps of compounds of Tl, Pb or Bi by 0.4 eV on average, mostly too low, and eight refractive indices were 4% too high."}, "notes": ["Each transition is smeared by 0.1 eV, which limits how well an onset is placed.", "Local fields would lower the index and the absorption most for light polarised perpendicular to its layers. In our tests on four layered semiconductors, that index less the one within the layers was 0.2 to 0.6 too high, so a large birefringence may be half the real one, and a small one many times too small or of the wrong sign.", "The remaining notes are on the crystal's structure and ground state.", "Nearly all the compounds of Po from which the hull is built are copies of like elements' compounds, so a missing competing phase is likelier than usual.", "Without spin–orbit coupling, the gap in r²SCAN+rVV10 of a compound of Pb, Bi or Po can be far wider than the real one, as it is in PbTe and Bi₂Te₃.", "With spin–orbit coupling a gap in r²SCAN+rVV10 is usually too narrow, so it needn't be nearer the real one than the gap without."], "values": {"refractive_index_at_long_wavelengths": 3.71, "electronic_permittivity": 13.7, "refractive_index_at_589_nm": 4.42, "refractive_index_at_589_nm_by_polarisation": {"nearly perpendicular to the bc plane": 3.49, "along b": 4.6, "at 3° from c": 5.08}, "birefringence_at_long_wavelengths": 0.864, "birefringence_at_589_nm": 1.591, "abbe_number": null, "onset_of_direct_absorption_at_1_per_μm_eV": 1.21, "onset_above_band_gap_eV": 0.16, "onset_of_direct_absorption_at_10_per_μm_eV": 1.55, "direct_absorption_at_589_nm_per_μm": 35, "efficiency_of_an_ideal_solar_cell_0.5_μm_thick_by_direct_absorption_percent": 28.2}, "structure": {"cell": {"a": 6.201, "b": 3.884, "c": 6.878, "beta": 90.76}, "sites": [["Hf", "1a", 0, 0, 0], ["Po", "1f", 0, 0.5, 0.5], ["Se", "2m", 0.2621, 0, 0.3141], ["Se", "2n", 0.2506, 0.5, 0.8501]], "relaxed_in": "r²SCAN+rVV10", "starting_structure": "a guess, made by putting other elements into another crystal's structure, with its cell estimated from like compounds, by learned potentials and a fit to DFT's volumes"}, "ground_state": {"method": "r²SCAN+rVV10", "program": "dft", "energy_above_hull_meV_per_atom": 0, "magnetic_order": "none"}, "notes_on_the_results": {"notes": ["Every transition is moved up by 0.32 eV, which without the coupling would make the least direct gap 1.72 eV, as in HSE06. The coupling narrows r²SCAN's least direct gap by 0.65 eV, to 0.75 eV, which the shift makes 1.07 eV. It narrows r²SCAN's band gap by 0.65 eV, and the same change turns the 1.70 eV in HSE06 into 1.05 eV.", "Some polarisation reaches 1 per μm at 1.17 eV, and at 1.29 eV all of them do, a spread of 0.12 eV. The first polarisation lies along b and the last at 30° from a, 90° apart.", "Up to 8 eV, the mean ε₂, smoothed by 0.1 eV, has peaks of 18 at 2.4 eV and 14 at 4.0 eV.", "Light of 589 nm lies above the direct gap, so the index there is the real part of a complex one, which we haven't tested and which can change fast with the wavelength. The mean index doesn't rise from 656 nm to 486, where it is 4.70 and 3.50, so it has no Abbe number.", "Sunlight (AM1.5G) offers 45.8 mA/cm² above the band gap of 1.05 eV, of which a film 500 nm thick on a mirror, with no reflection at its front, absorbs 40.8. With only the radiative loss of a perfect absorber with that gap, a film's efficiency would be 28.2%.", "Without the coupling, by the same functional and shift, absorption would reach 1 per μm at 1.91 eV, which is 0.21 eV above its band gap of 1.70 eV; the spread between polarisations would be 0.26 eV; at 589 nm the absorption would be 5.4 per μm and the index 4.73; a film's efficiency would be 23.1%."]}, "run_times": {"this_property": ["r²SCAN single point, 2 runs (6 atoms): 12 s (60 k-points) and 16 s (216 k-points) on 4 vCPUs (Intel Xeon).", "r²SCAN single point with band energies, 2 runs (6 atoms, 60 k-points): 14 s (bands at 30 k-points) and 26 s (bands at 119 k-points) on 4 vCPUs (Intel Xeon).", "HSE06 single point with band energies (6 atoms, 96 k-points, bands at 6 k-points): 25 s on 16 vCPUs (Intel Xeon).", "r²SCAN+SOC single point with band energies (6 atoms, 60 k-points, with a search for the band edges over many further k-points): 2.6 min on 16 vCPUs (Intel Xeon).", "r²SCAN+SOC single point with independent-particle optics (6 atoms, 378 k-points, 3,024-point k-mesh for the optics, 72 empty bands): 27 min on 32 vCPUs (Intel Xeon).", "r²SCAN single point with independent-particle optics (6 atoms, 378 k-points, 3,024-point k-mesh for the optics, 36 empty bands): 3.1 min on 16 vCPUs (Intel Xeon).", "r²SCAN single point with independent-particle optics (6 atoms, 96 k-points, 36 empty bands, k·p interpolation between the k-points): 6.3 min on 4 vCPUs (Intel Xeon).", "Together these used 17 vCPU-hours."]}}